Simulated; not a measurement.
{"material": "amorphous P₁₃Se₈₇", "nominal_atomic_percent": {"P": 13.0, "Se": 87.0}, "how_its_cells_were_made": "A learned potential (a NEP) cooled 6 melts of about 100 atoms (starting temperature 1200 K) at 0.7 K/ps, under 0.3 GPa, and another, PET-MAD, annealed them. VASP, in r²SCAN+rVV10 without spin, then relaxed each glass's atoms and volume at 0 K. The melts were cooled under a load, which was chosen to bring six trial glasses near their measured densities. So fast a quench leaves more disorder than a real glass has, and the composition may really crystallise or unmix.", "cell": "Number 1 of 6. One cell's values scatter about the glass's.", "atoms_in_the_cell": {"P": 14, "Se": 90}, "structure": {"method": "A learned potential's quench, last relaxed in r²SCAN+rVV10 by our DFT code.", "cubic_cell_side_angstrom": 14.62, "positions_angstrom": {"P": [[13.0, 12.89, 13.27], [11.56, 6.61, 10.05], [6.63, 10.66, 10.84], [8.17, 4.9, 7.79], [3.61, 12.0, 12.29], [3.14, 0.17, 5.98], [9.24, 1.13, 13.9], [10.33, 7.91, 4.02], [8.2, 13.03, 2.36], [5.9, 10.52, 1.38], [2.07, 8.86, 2.26], [12.86, 5.34, 3.73], [4.11, 4.88, 12.34], [1.63, 4.77, 14.2]], "Se": [[6.96, 9.17, 9.37], [1.53, 12.34, 11.34], [3.44, 14.01, 3.87], [9.47, 3.27, 0.04], [7.54, 12.97, 8.32], [0.31, 2.67, 4.45], [12.56, 3.8, 2.01], [13.34, 2.0, 8.42], [10.37, 6.7, 0.98], [4.46, 14.11, 12.57], [2.03, 10.4, 7.36], [9.28, 8.76, 5.73], [13.88, 12.46, 6.14], [3.91, 11.65, 1.36], [9.72, 12.38, 7.7], [4.0, 5.64, 10.18], [13.08, 9.45, 1.72], [6.27, 4.87, 6.52], [8.87, 7.96, 2.32], [9.53, 3.2, 7.12], [0.78, 0.91, 7.63], [6.91, 4.16, 3.01], [6.32, 5.93, 10.25], [3.79, 1.89, 9.85], [5.31, 0.24, 10.5], [6.69, 9.48, 12.79], [0.92, 6.92, 8.01], [9.4, 7.62, 12.28], [2.4, 3.33, 12.6], [6.61, 11.63, 3.27], [11.11, 14.07, 8.44], [10.96, 12.64, 14.35], [0.51, 10.31, 11.82], [0.17, 7.84, 1.41], [1.66, 4.33, 1.63], [7.35, 0.24, 13.84], [5.61, 8.44, 1.62], [10.23, 8.17, 9.19], [2.99, 0.66, 0.63], [10.81, 0.17, 0.67], [12.61, 13.06, 11.04], [0.12, 7.57, 6.01], [1.47, 6.29, 4.35], [0.87, 14.36, 0.14], [2.91, 10.64, 5.18], [13.85, 1.46, 11.78], [7.06, 5.93, 4.58], [7.89, 12.42, 11.08], [7.37, 0.59, 2.77], [7.18, 3.84, 9.55], [12.29, 9.09, 3.91], [13.57, 10.69, 13.58], [4.52, 13.4, 7.08], [13.37, 7.55, 11.07], [13.35, 1.77, 2.95], [12.03, 1.0, 6.79], [8.78, 1.57, 4.3], [7.71, 4.13, 13.26], [8.08, 1.36, 6.62], [10.97, 8.22, 13.93], [2.95, 6.48, 13.58], [12.65, 10.47, 6.78], [6.89, 5.91, 14.52], [13.5, 10.28, 8.94], [13.28, 3.97, 5.54], [11.74, 10.95, 10.36], [4.22, 2.17, 5.92], [14.35, 1.7, 14.11], [13.2, 12.84, 3.96], [14.05, 5.06, 13.68], [7.33, 11.18, 14.34], [2.4, 10.19, 0.38], [6.63, 13.46, 5.97], [1.1, 10.33, 3.71], [10.86, 7.11, 7.06], [9.92, 1.06, 11.74], [10.27, 5.53, 11.55], [14.39, 5.47, 11.38], [2.8, 8.47, 8.36], [3.0, 1.5, 2.8], [11.19, 14.14, 4.13], [12.22, 5.29, 8.47], [10.66, 5.66, 4.43], [1.95, 0.35, 9.54], [4.47, 11.18, 10.36], [3.25, 5.64, 5.64], [2.53, 3.67, 6.75], [5.37, 4.92, 1.41], [11.76, 2.52, 11.75], [9.43, 12.55, 4.23]]}}, "density": {"method": "The volume that VASP's r²SCAN+rVV10 gave after the learned potential's quench.", "known_error": "It was about 4% under the measured density in 32 chalcogenide glasses and films.", "g_per_cm3": 4.01}, "thermal_conductivity": {"method": "Calculated by the harmonic theory of Allen and Feldman, in r²SCAN+rVV10 without spin, by our plane-wave PAW DFT code. That relaxed the cell's atoms again at its volume, to 0.003 eV/Å, and found its force constants by perturbation theory, at 300 eV and Γ. They were interpolated to 4×4×4 wavevectors, with the long-ranged forces of the Born charges. A mode's diffusivity sums its couplings to the others by the heat flux, and we gave that sum's delta function a Gaussian's standard deviation of 0.35 meV, which is four spacings of the lower half of the modes. The modes have Bose–Einstein statistics, and the structure is frozen at every temperature. Anharmonicity, the long free paths of sound waves, any electrons' heat and a film's interfaces are left out.", "known_error": "It usually reads low, and it failed its check on changes. For about 35 chalcogenide glasses and films at room temperature, it gave a median of about 0.75 of the measured value, and 0.6 to 1.15 for eight in ten. Most bulk selenides read about 0.7, as did Ge₂Sb₂Te₅, the best-measured film, while one laboratory's films and two Te-rich glasses mostly read high. It followed the changes among bulk Ge–Ga–Se glasses, but among like tellurides it did worse than assuming none. Other temperatures are unchecked, and many such glasses soften or crystallise below 600 K.", "at_300_k_w_per_m_k": 0.143, "along_x_y_and_z_at_300_k_w_per_m_k": [0.14, 0.109, 0.18], "by_temperature_w_per_m_k": {"100 K": 0.133, "150 K": 0.139, "200 K": 0.141, "250 K": 0.142, "300 K": 0.143, "400 K": 0.144, "500 K": 0.144, "600 K": 0.144}}, "dielectric_response": {"method": "Perturbation theory in r²SCAN+rVV10 by our DFT code, on one shifted k-point, with the ions' part from the harmonic modes at Γ. One soft mode can dominate that part in a cell.", "known_error": "These weren't checked against measurements, and defect levels in a quenched cell's gap can inflate them. In 99 chalcogenide cells the electronic constant was a median 6% above that of a method in VASP, and the static one 9%.", "electronic_dielectric_constant": 7.93, "static_dielectric_constant": 12.3, "mean_born_charges_e": {"P": 1.71, "Se": -0.27}}, "run_times": ["r²SCAN+rVV10 relaxation, perturbation theory with a field and Allen–Feldman sums in our DFT code (104 atoms): 1,213 s on 16 vCPUs (AMD EPYC)."]}